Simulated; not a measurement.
{"formula": "La2NiInO6", "space_group": "P2_1/c", "property": "orbital make-up of the electronic states", "method": {"name": "r²SCAN+U (U = 2.4 eV on Ni), with Löwdin's projections of the states", "program": "our DFT code", "known_error": "In our tests on eleven compounds of Cr to Ni, VASP's U, which acts on other orbitals than our DFT code's, gave the d states 1 to 9 points more of the valence edge, in one made the lowest empty state another band's, and moved the d states' centre up by up to 0.4 eV and the anion's p down by up to 0.6 in the five where those were compared, while another choice of orbitals often changes a share by 10 to 60% of itself."}, "notes": ["Our DFT code projects the states on free atoms' orbitals, made orthogonal by Löwdin's method, and our own script averages over energy, so counts and shares are approximate.", "A shell's centre is the mean energy of the middle 80% of its filled states, over all its element's atoms, and its marks are the means around their 10% and 90% points. Its count includes its share of the bonds, so a formally empty shell has one too.", "What a shell has below the lowest energy that is counted, as in the 2s bands of N, O and F, is left out, so its count can be short.", "Energies are from the valence-band top, and states are counted down to −12 eV, or −17 for In 5s. A shell may have gaps between its marks, so its centre is a mean and needn't be a level. Weight in a distant band can pull a mark far out, and the centre too.", "The U lowers the filled states of the shell that it acts on and raises the empty ones, so these figures depend on its size.", "The shares of the highest filled and the lowest empty state are means over any states that are degenerate with them. Those within 0.3 eV can differ, since a flatter band nearby can outweigh that state.", "The rest of the states lies in shells that aren't named, such as most elements' outer s, or in no orbital, as between the atoms. Most metals' empty p shells aren't projected on, so their neighbours' counts and shares take in part of that weight.", "The d shell of La is wide enough to take in part of the neighbours' states, so its weight in the filled states can be too high.", "The f shell of La is empty in the free atom, so its count is mixed in from other states, and its weight in the filled states depends much on the projection.", "These states are calculated without spin–orbit coupling, which would split In 5p.", "The remaining notes are on the crystal's structure and ground state.", "In our tests on oxides, the gap in r²SCAN with a U missed measured ones by 0.5 eV on average, and was about as often too wide as too narrow.", "r²SCAN+U can choose the wrong magnetic order, or give one to a crystal that really has none."], "caution": "The crystal's structure or ground state is in some doubt; see the notes after the results.", "values": {"filled_shells": {"La 5d": {"electrons_per_atom": 1.1, "centre_eV": -2.93, "lower_mark_eV": -5.1, "upper_mark_eV": -1.4}, "La 4f": {"electrons_per_atom": 0.2, "centre_eV": -2.11, "lower_mark_eV": -4.3, "upper_mark_eV": -1.1}, "Ni 3d": {"electrons_per_atom": 8.0, "centre_eV": -3.55, "lower_mark_eV": -5.2, "upper_mark_eV": -1.3}, "In 5s": {"electrons_per_atom": 0.5, "centre_eV": -5.7, "lower_mark_eV": -6.6, "upper_mark_eV": -2.5}, "In 5p": {"electrons_per_atom": 0.6, "centre_eV": -3.72, "lower_mark_eV": -5.2, "upper_mark_eV": -1.8}, "O 2p": {"electrons_per_atom": 4.9, "centre_eV": -2.48, "lower_mark_eV": -4.9, "upper_mark_eV": -1.1}}, "shares_within_0.3_eV_of_the_valence_band_top_percent": {"O 2p": 72, "Ni 3d": 19, "La 5d": 2, "La 4f": 1, "In 5p": 1, "the rest": 5}, "shares_within_0.3_eV_of_the_conduction_band_bottom_percent": {"O 2p": 53, "Ni 3d": 36, "La 5d": 2, "In 5p": 2, "In 5s": 1, "La 4f": 1, "the rest": 6}, "shares_of_the_highest_filled_state_percent": {"O 2p": 73, "Ni 3d": 19, "La 5d": 3, "the rest": 4}, "shares_of_the_lowest_empty_state_percent": {"O 2p": 47, "Ni 3d": 40, "In 5p": 3, "La 5d": 3, "La 4f": 1, "the rest": 6}, "other_spins_edge_below_the_valence_band_top_eV": 0.72, "other_spins_edge_above_the_conduction_band_bottom_eV": 1.55, "top_and_bottom_have_opposite_spins": false}, "structure": {"cell": {"a": 5.577, "b": 5.589, "c": 9.772, "beta": 122.52}, "sites": [["La", "4e", 0.2329, 0.0387, 0.7455], ["Ni", "2a", 0, 0, 0], ["In", "2d", 0.5, 0, 0.5], ["O", "4e", 0.1466, 0.2263, 0.4501], ["O", "4e", 0.2161, 0.7014, 0.4471], ["O", "4e", 0.3424, 0.0218, 0.2501]], "relaxed_in": "r²SCAN+U (U = 2.4 eV on Ni)", "starting_structure": "a calculated one from the Alexandria database"}, "ground_state": {"method": "r²SCAN+U", "program": "our DFT code", "energy_above_hull_meV_per_atom": 52, "magnetic_order": "ferromagnetic"}, "notes_on_the_results": {"notes": ["The remaining notes are on the crystal's structure and ground state.", "The gap depends on the magnetic order: on the k-points of the final runs in r²SCAN+U, an order with opposed spins at +6.0 meV per Ni has a gap about 0.4 eV wider than the given order's.", "The electrons with a U may settle in several states, and this is the lowest that a search found in this cell."]}, "run_times": {"this_property": ["Our DFT code, r²SCAN+U single point with density of states (20 atoms, 144 k-points, 700-point k-mesh for the density of states, spin-polarised): 2.3 min on 16 vCPUs (AMD EPYC)."]}}